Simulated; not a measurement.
{"formula": "Al(OH)2Br·2H2O", "space_group": "C2/c", "property": "orbital make-up of the electronic states", "method": {"name": "r²SCAN+rVV10, with Löwdin's projections of the states", "program": "our DFT code", "known_error": "In our tests on 61 crystals, our DFT code and VASP agreed within 0.05 eV on a centre and 1 point on a share nine times in ten, but another choice of orbitals often changes a share by 10 to 60% of itself, and typically moves a centre by 0.1 eV, or by 0.3 for an early metal's d and 0.7 for a metal's p."}, "notes": ["Our DFT code projects the states on free atoms' orbitals, made orthogonal by Löwdin's method, and our own script averages over energy, so counts and shares are approximate.", "A shell's centre is the mean energy of the middle 80% of its filled states, over all its element's atoms, and its marks are the means around their 10% and 90% points. Its count includes its share of the bonds, so a formally empty shell has one too.", "What a shell has below the lowest energy that is counted, as in the 2s bands of N, O and F, is left out, so its count can be short.", "Energies are from the valence-band top, and states are counted down to −12 eV. A shell may have gaps between its marks, so its centre is a mean and needn't be a level. Weight in a distant band can pull a mark far out, and the centre too.", "The shares of the highest filled and the lowest empty state are means over any states that are degenerate with them. Those within 0.3 eV can differ, since a flatter band nearby can outweigh that state.", "These states are calculated without spin–orbit coupling, which would split Br 4p.", "The remaining notes are on the crystal's structure and ground state.", "The gap in r²SCAN+rVV10 is typically 20 to 30% too narrow, by our tests."], "caution": "Some of these results are doubtful; see the notes after them.", "values": {"filled_shells": {"Al 3p": {"electrons_per_atom": 0.7, "centre_eV": -4.15, "lower_mark_eV": -7.1, "upper_mark_eV": -1.6}, "O 2p": {"electrons_per_atom": 5.1, "centre_eV": -3.57, "lower_mark_eV": -7.5, "upper_mark_eV": -0.5}, "H 1s": {"electrons_per_atom": 0.4, "centre_eV": -6.47, "lower_mark_eV": -7.8, "upper_mark_eV": -3.2}, "Br 4p": {"electrons_per_atom": 5.6, "centre_eV": -0.27, "lower_mark_eV": -0.9, "upper_mark_eV": -0.1}}, "shares_within_0.3_eV_of_the_valence_band_top_percent": {"Br 4p": 78, "O 2p": 20, "H 1s": 1, "the rest": 1}, "shares_within_0.3_eV_of_the_conduction_band_bottom_percent": {"H 1s": 53, "O 2p": 3, "Al 3p": 2, "Br 4p": 1, "the rest": 42}, "shares_of_the_highest_filled_state_percent": {"Br 4p": 84, "O 2p": 14, "H 1s": 1}, "shares_of_the_lowest_empty_state_percent": {"H 1s": 55, "O 2p": 2, "the rest": 43}}, "structure": {"cell": {"a": 9.068, "b": 13.168, "c": 5.142, "beta": 122.93}, "sites": [["Al", "4e", 0, 0.0502, 0.25], ["O", "8f", 0.1312, 0.0403, 0.6764], ["O", "8f", 0.1448, 0.1639, 0.2708], ["H", "8f", 0.0902, 0.2162, 0.1094], ["H", "8f", 0.2386, 0.0741, 0.8271], ["H", "8f", 0.2576, 0.1493, 0.2962], ["Br", "4e", 0, 0.6553, 0.25]], "relaxed_in": "r²SCAN+rVV10", "starting_structure": "a measured one from the Crystallography Open Database"}, "ground_state": {"method": "r²SCAN+rVV10", "program": "our DFT code", "energy_above_hull_meV_per_atom": 3, "magnetic_order": "none"}, "notes_on_the_results": {"notes": ["The rest of the states lies in shells that aren't named, such as most elements' outer s, or in no orbital, as between the atoms. At the conduction-band bottom it is so large that the named shells are a poor description."]}, "run_times": {"this_property": ["Our DFT code, r²SCAN+rVV10 single point with density of states (24 atoms, 6×6×6 k-mesh, 12×12×12 k-mesh for the density of states): 52 s on 16 vCPUs (AMD EPYC)."]}}